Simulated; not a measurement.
{"formula": "SrCa2Se3", "space_group": "P-3m1", "property": "point defect", "of": {"defect": "Br on Se's site", "site": ["Se", "1b", 0, 0, 0.5]}, "method": {"name": "r²SCAN+rVV10 supercell at one k-point, searched from several starting structures in PBEsol, corrected for its size, and set against HSE06's band edges", "program": "VASP 6.6.1, with our DFT code for the band edges and the permittivity, and pydefect 0.10.1 for the correction"}, "notes": ["The remaining notes are on the crystal's structure and ground state.", "The gap in r²SCAN+rVV10 is typically 20 to 30% too narrow, by our tests."], "caution": "Some of these results are doubtful; see the notes after them.", "structure": {"cell": {"a": 4.255, "c": 10.437}, "sites": [["Sr", "1a", 0, 0, 0], ["Ca", "2d", "1/3", "2/3", 0.3388], ["Se", "1b", 0, 0, 0.5], ["Se", "2d", "1/3", "2/3", 0.8217]], "relaxed_in": "r²SCAN+rVV10", "starting_structure": "a calculated one from the Open Quantum Materials Database"}, "values": {"host_band_gap_eV": 2.97, "stable_charges": [1, 0], "transition_levels": [{"charges": "+1/0", "above_valence_band_eV": 2.92, "below_conduction_band_eV": 0.05, "kind": "shallow donor"}], "formation_energy_with_fermi_level_at_valence_band_top_eV": {"+1": -2.69, "0": 0.23}, "formation_energy_with_fermi_level_in_mid_gap_eV": -1.21, "growth_for_these_energies": {"favours_the_defect": "most", "chemical_potentials_from_elements_at_0_K_eV": {"Br": -3.58, "Se": -4.67}, "in_equilibrium_with": ["the phases into which the crystal would decompose, in its place", "elemental Ca", "solid CaSe from the Materials Project", "solid SrSe from the Materials Project", "solid SrBr₂ from the Materials Project"]}}, "ground_state": {"method": "r²SCAN+rVV10", "program": "our DFT code", "energy_above_hull_meV_per_atom": 9, "magnetic_order": "none"}, "notes_on_the_results": {"notes": ["Charges from +1 to −1 were calculated, in a supercell of 54 atoms whose images lie 12.8 Å apart. There, at one mean-value k-point, away from Γ, VASP relaxed ten defect structures with PBEsol, and then, with r²SCAN+rVV10, the best at each charge that the defect held. A relaxation stops, often at its first step in the second functional, once it is predicted to gain under 4 meV more in the first or 8 meV in the second, and that gain is counted. One that runs out of steps may have up to 50 meV left. The size correction (after Kumagai and Oba) uses a static permittivity of 10.6 to 10.7 by axis. Of two sites it is on the one that is lowest at a charge of +1, by 0.01 eV in PBEsol. Its other charges were started only there, and on another site its levels may differ.", "Aligned by the mean electrostatic potential, HSE06's valence-band top lies 0.30 eV below r²SCAN+rVV10's, and its conduction-band bottom 0.20 eV above r²SCAN+rVV10's, whose gap is 2.46 eV with the supercell's settings. Unless it is said below, a deep level stays put while those edges move, so its depth changes by that edge's shift.", "The level (+1/0) is shallow: no deeper state of its electron was found by a search that began in PBEsol, and a hydrogen-like model with a calculated band mass of 0.39 free-electron masses binds it by roughly 0.047 eV.", "At a charge of +1, it has 6 Ca at 3.11 Å, where Se had 6 Ca at 2.98 Å.", "These energies put the crystal 9 meV per atom above its competing phases of other formulas, which is within the functional's error, so it is taken as level with them, which narrows the chemical potentials' range or fixes them.", "At a charge of −1 the extra electrons spread widely from each of the search's usual starting structures that settled in PBEsol, whose conduction band lies too low. So three distorted starting structures were relaxed again at a k-point where that band lies 0.55 eV higher. None gave a settled structure with those electrons localised in the gap. A DX centre isn't ruled out.", "Br₂ is taken as no richer than at 1000 K and 1 bar, and all else is at 0 K. With the Fermi level less than 2.69 eV above the valence-band top its energy is below zero, so it would form until it had pushed the Fermi level back.", "Only the nearest neighbours are listed, so longer bonds may be left out. HSE06 often makes so wide a gap too narrow, by a few tenths of an eV or, in the widest, by over 2 eV, so levels may lie further from one edge or both than is given, and one just inside the true gap may be missed. The edges' error also passes into the formation energies of charged states, and of those with a shallow or localised carrier."], "on_the_method": {"known_error": "Twenty donors' levels were 0.15 eV from measured ones on average, but the seven deeper than 0.1 eV were 0.4 off and the worst 1.4; formation energies were 0.5 eV off for Schottky and Frenkel pairs, nearly all in halides, and a like calculation of neutral oxygen vacancies was 0.8 eV off."}}, "run_times": {"this_property": ["Our DFT code, r²SCAN single point, 2 runs (6 atoms): 6 s (81 k-points) and 8 s (243 k-points) on 4 vCPUs (AMD EPYC).", "Our DFT code, r²SCAN single point with band energies, 2 runs (6 atoms, 81 k-points): 7 s (bands at 11 k-points) and 13 s (bands at 58 k-points) on 4 vCPUs (AMD EPYC).", "Our DFT code, HSE06 single point with band energies (6 atoms, 81 k-points, bands at 1 k-point): 24 s on 16 vCPUs (AMD EPYC).", "Our DFT code, r²SCAN single point with band energies (6 atoms, 144 k-points, bands at 4 k-points): 8 s on 4 vCPUs (Intel Xeon).", "Our DFT code, r²SCAN DFPT Γ-point phonons, permittivity and Born charges with their ground state (6 atoms, 81 k-points, further k-points of its own for the field's response): 14 s on 16 vCPUs (AMD EPYC).", "pydefect, finite-size charge corrections, 9 runs: 1 to 2 s each on 4 vCPUs, summing to 15 s.", "Its runs, timed or not, include those on the perfect crystal, and any on an element, but not those behind its hull of competing phases."]}}